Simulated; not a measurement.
{"formula": "Cu2PtGa", "space_group": "P4/mmm", "property": "plasma frequency and Fermi velocity", "method": {"name": "r²SCAN", "program": "The DFT code and BoltzTraP2 26.3.1", "known_error": "In our tests on 28 metals, its plasma frequencies missed the measured ones by 13% in the median and were mostly too high, most of all in the magnets Fe and FeSn, at 1.7 and 2.6 times the measured."}, "notes": ["BoltzTraP2 interpolated the bands from 356 irreducible k-points. The sums over the Fermi surface are at 300 K, without spin–orbit coupling. The plasma frequency is Drude's, unscreened. All electrons are taken to have one mean free path λ, which isn't calculated. Correlations that make electrons heavier are left out."], "values": {"plasma_frequency_eV": 7.0, "rms_fermi_velocity_1e5_m_per_s": 7.65, "resistivity_times_mean_free_path_1e-16_ohm_m2": 8.54, "lowest_plasma_frequency_eV": 5.78, "highest_plasma_frequency_eV": 7.54, "resistivity_times_mean_free_path_along_best_axis_1e-16_ohm_m2": 8.06, "resistivity_times_mean_free_path_along_worst_axis_1e-16_ohm_m2": 9.69}, "structure": {"cell": {"a": 3.701, "c": 3.836}, "sites": [["Cu", "2e", 0, 0.5, 0.5], ["Pt", "1a", 0, 0, 0], ["Ga", "1c", 0.5, 0.5, 0]], "relaxed_in": "r²SCAN", "starting_structure": "a calculated one from the Alexandria database"}, "ground_state": {"method": "r²SCAN", "program": "dft", "energy_above_hull_meV_per_atom": 19, "magnetic_order": "none"}, "notes_on_the_results": {"notes": ["The plasma frequency is 7.54 eV in the ab plane and 5.78 along c, with a root mean square of 7.00. On their own k-mesh, these sums have 0.42 states per eV and atom at the Fermi level.", "The resistivity times λ is 8.06 × 10⁻¹⁶ Ω m² in the ab plane and 9.69 along c, with a harmonic mean of 8.54."]}, "run_times": {"this_property": ["r²SCAN single point with band energies, 3 runs (4 atoms, 810 k-points): from 9 s (bands at 135 k-points) to 11 s (bands at 320 k-points) on 4 vCPUs (AMD EPYC), summing to 31 s.", "BoltzTraP2, band interpolation and Boltzmann transport, 2 runs (4 atoms): 9 s (2 bands, 135 irreducible k-points) and 9 s (3 bands, 356 irreducible k-points) on 4 vCPUs (AMD EPYC).", "Together these used 3.3 vCPU-minutes."]}}